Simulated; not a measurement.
{"formula": "YRhSi", "space_group": "Pnma", "property": "phonon-limited electrical resistivity", "method": {"name": "Harmonic phonons and their coupling to the electrons by linear response in r²SCAN, without spin–orbit coupling, and then the Boltzmann equation, whose result our own script scales to the converged plasma energy", "program": "dft", "known_error": "In our tests it gave 0.35 to 1.6 times the measured resistivities of 37 compounds, and typically 0.85 times."}, "notes": ["The mesh of phonons stands for a supercell 11 Å wide. The electrons' smearing of 0.4 eV, with which the phonons were calculated, can hide a weak charge-density wave. For the sums over the Fermi surface, the phonons and their coupling were interpolated onto a much denser mesh.", "The resistivity that is given without an axis is the inverse of the conductivity's mean over directions, the mean free path is a mean too, and the plasma energy a root mean square.", "The mean free path isn't scaled to the converged plasma energy, and its convergence with the mesh for the Fermi surface wasn't checked. With an eighth of the points on the mesh for the Fermi surface, the resistivity comes out within 1%, and the wire's differs by under 1%. The full mesh's density of states is within 3% of the converged one. The phonons' own mesh wasn't refined. At q = (0, 0, 0.5), q = (0, 0.5, 0.5), q = (0.5, 0, 0.5) and q = (0.5, 0.5, 0.5) in the reciprocal axes of the cell that is given, where a distortion would double the primitive cell, the phonons are merely interpolated, so an instability there could be missed.", "In our tests on 20 superconductors, λ in r²SCAN was typically 1.5 times the value inferred from experiment."], "values": {"resistivity_300K_microohm_cm": 52, "resistivity_by_axis_300K_microohm_cm": {"a": 78, "b": 36, "c": 57}, "resistivity_rise_300K_percent_per_K": 0.37, "resistivity_77K_microohm_cm": 8.0, "resistivity_of_8nm_wire_along_best_of_three_axes_300K_microohm_cm": 48, "current_weighted_mean_free_path_300K_nm": 4.9, "drude_lifetime_300K_fs": 11, "electronic_thermal_conductivity_by_wiedemann_franz_300K_W_per_m_K": 14, "plasma_energy_eV": 3.0, "plasma_energy_by_axis_eV": {"a": 2.5, "b": 3.5, "c": 2.8}, "root_mean_square_fermi_speed_1e6_m_per_s": 0.39, "states_of_both_spins_at_fermi_level_per_eV_per_atom": 0.41, "electron_phonon_coupling_lambda": 0.39, "transport_electron_phonon_coupling": 0.41, "phonon_energy_below_which_half_of_the_transport_coupling_lies_meV": 16, "phonon_energy_below_which_half_of_the_resistivity_at_77K_lies_meV": 14}, "structure": {"cell": {"a": 6.894, "b": 4.228, "c": 7.402}, "sites": [["Y", "4c", -0.0002, 0.25, 0.1907], ["Rh", "4c", 0.3477, 0.25, 0.9317], ["Si", "4c", 0.2026, 0.25, 0.6027]], "relaxed_in": "r²SCAN", "starting_structure": "a calculated one from the Materials Project"}, "ground_state": {"method": "r²SCAN", "program": "dft", "energy_above_hull_meV_per_atom": 0, "magnetic_order": "none"}, "notes_on_the_results": {"notes": ["In μΩ cm, the resistivity is 1207 times the transport coupling, λ_tr, over the square of the plasma energy in eV, times 0.95 for how fully 300 K excites the phonons, and times 0.97 for the rest: the current favours the states that scatter least, and the bands change within kT of the Fermi level. The rise with temperature and the value at 77 K are by Ziman's formula, which at 77 K lay 10 to 80% above the full Boltzmann equation in our tests.", "The wire is a square one along b, the best of three directions at right angles, whose walls scatter every electron diffusely. Wires in other directions may differ: in our two tests on cubic metals, they gave up to 7% more in NiAl, and about twice as much in ReO₃."]}, "run_times": {"this_property": ["r²SCAN single point, 2 runs (12 atoms): 8 s (54 k-points) and 28 s (400 k-points) on 4 vCPUs (AMD EPYC).", "r²SCAN relaxation (12 atoms, 168 k-points, 2 steps): 7 s on 16 vCPUs (AMD EPYC).", "r²SCAN DFPT electron–phonon coupling with its ground state, Boltzmann resistivity and Eliashberg equations (12 atoms, 216 k-points, 8-point q-mesh, 4,096-point fine k- and q-mesh): 72 min on 60 vCPUs (Intel Xeon).", "Together these used 72 vCPU-hours."]}}